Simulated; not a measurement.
{"formula": "CuAlS2", "space_group": "P-4m2", "property": "point defect", "of": {"defect": "Mg on Al's site"}, "method": {"name": "HSE06 supercell at one k-point, with the atoms held where r²SCAN left them after a search in PBEsol, and corrected for its size", "program": "VASP 6.6.1, with our DFT code for the band gap and the permittivities, and pydefect 0.10.1 for the correction"}, "notes": ["Charges from +1 to −1 were calculated, in a supercell of 48 atoms whose images lie 9.9 Å apart. There, at one mean-value k-point, away from Γ, VASP relaxed eight defect structures with PBEsol, and then, with r²SCAN, the best at each charge that the defect held. A relaxation stops, often at its first step in the second functional, once it is predicted to gain under 4 meV more in the first or 8 meV in the second, and that gain is counted. One that runs out of steps may have up to 50 meV left. The size correction (after Kumagai and Oba) uses a static permittivity of 7.7 to 8.2 by axis.", "Only the nearest neighbours are listed, so longer bonds may be left out.", "The remaining notes are on the crystal's structure and ground state.", "r²SCAN puts Cu's and Ag's filled d levels too high, so such a compound's gap is typically 0.6 to 1.1 eV too narrow, and can close."], "caution": "Some of these results are doubtful; see the notes after them.", "values": {"host_band_gap_eV": 2.76, "stable_charges": [0, -1], "transition_levels": [{"charges": "0/-1", "above_valence_band_eV": 0.28, "below_conduction_band_eV": 2.48}]}, "structure": {"cell": {"a": 3.709, "c": 5.326}, "sites": [["Cu", "1a", 0, 0, 0], ["Al", "1c", 0.5, 0.5, 0.5], ["S", "2g", 0, 0.5, 0.2529]], "relaxed_in": "r²SCAN", "starting_structure": "a calculated one from the Open Quantum Materials Database"}, "ground_state": {"method": "r²SCAN", "program": "our DFT code", "energy_above_hull_meV_per_atom": 13, "magnetic_order": "none"}, "notes_on_the_results": {"notes": ["VASP then ran HSE06 on three of the defect's structures and on the perfect cell, with the atoms held. Those are the states that were stable in r²SCAN or might become so, and the hybrid hasn't tested any other charge. The valence-band top is the perfect cell's highest level, moved by r²SCAN's step from its k-point to the true top, and the gap of 2.8 eV is HSE06's by our DFT code.", "As the Fermi level rises through the gap, the defect's charge goes from 0 to −1. (0/−1) lies 0.28 eV above the valence-band top and 2.48 eV below the conduction-band bottom. No positive state was found to be stable in the gap (though the crossing (+1/0) lies only 0.33 eV inside the valence band).", "Counting from the valence-band top, the study from r²SCAN's energies, in the same gap, has (0/−1) at 0.83 eV. Not all of that study's levels are settled.", "At a charge of −1, it has 4 S at 2.40 Å, where Al had 4 S at 2.27 Å. At a charge of 0, with one unpaired electron and 83% of the atoms' spin on four Cu and three S, it has 4 S at 2.41 Å, where Al had 4 S at 2.27 Å.", "HSE06 often makes so wide a gap too narrow, by a few tenths of an eV or, in the widest, by over 2 eV, so levels may lie further from one edge or both than is given, and one just inside the true gap may be missed.", "The remaining notes are on the crystal's structure and ground state.", "The crystal lies 13 meV per atom above another structure of this formula, a measured one (COD 9009930) in space group I-42d."], "on_the_method": {"known_error": "Only two deep acceptors' levels were checked, which were 0.06 and 0.13 eV deeper than measured."}}, "run_times": {"this_property": ["Our DFT code, r²SCAN single point (4 atoms, 108 k-points): 5 s on 4 vCPUs (AMD EPYC).", "Our DFT code, HSE06 single point with band energies (4 atoms, 108 k-points, bands at 1 k-point): 11 s on 16 vCPUs (AMD EPYC).", "Our DFT code, r²SCAN single point with band energies (4 atoms, 256 k-points, bands at 4 k-points): 6 s on 4 vCPUs (AMD EPYC).", "Our DFT code, r²SCAN DFPT Γ-point phonons, permittivity and Born charges with their ground state (4 atoms, 192 k-points, further k-points of its own for the field's response): 41 s on 4 vCPUs (AMD EPYC).", "pydefect, finite-size charge corrections, 14 runs: 2 s each on 4 vCPUs, summing to 28 s.", "Its runs, timed or not, include those on the perfect crystal, and the semilocal search for the defect's structures."]}}